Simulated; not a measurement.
{"series": "dissociative adsorption, as the crystal changes (reaction: SiH₄(g) → SiH₃* + H*; face: (111)B-2×2; cover of the other sites: none; at two atoms of one trimer (bare As and bare As))", "what_changes": "the crystal", "about": "These values are gathered from the members' own records, and the series may have further members that aren't given here. A pair of members is compared in the methods that have both. The methods disagree on it if two put it in opposite orders, each by more than any stated margin, and it's otherwise too close to tell if one is within that margin. Signs are counted likewise. A percentage is null where the mean size is within the margin. Agreement between methods doesn't show that they're right.", "quantities": [{"quantity": "the barrier from the lowest earlier minimum on the surface to the saddle, in eV", "methods_and_checks": ["Plane-wave PAW DFT on slabs in the DFT code, with no zero-point terms. A learned potential proposed the structures, r²SCAN+rVV10 converged them, and any other method is a single point on those. This sort of step missed our check against measurements. Against 3 measured activation energies of hydrides' and HCl's sticking on Si(001) and Ge(001), with zero-point terms added and the lowest of our mechanisms for each, r²SCAN+rVV10 was off by 0.33 eV on average (98% of their mean size), and too low in each. On the same structures the error was 0.26 eV (77%) in HSE06-D3(BJ), 0.21 eV (62%) in rev-vdW-DF2, 0.19 eV (57%) in RPBE. An apparent activation energy of sticking is only a rough measure of the saddle's energy from the gas. RPBE has no dispersion term, so can put a state that dispersion binds, as it does a large adsorbed molecule, far too high. The methods' agreement is therefore also counted without it."], "members": [{"member": "GaAs", "note": "Its own record lists a doubt. ", "r²SCAN+rVV10": 1.95, "HSE06-D3(BJ)": 2.02, "rev-vdW-DF2": 1.91, "RPBE": 1.81, "ωB97M-V": 2.36}, {"member": "InAs", "note": "Its own record lists a doubt. ", "r²SCAN+rVV10": 1.92, "HSE06-D3(BJ)": 1.99, "rev-vdW-DF2": 1.86, "RPBE": 1.69, "ωB97M-V": 2.36}], "agreement": {"margin": 0.03, "all methods but RPBE": {"on_each_member's_sign": {"agree": 2, "disagree": 0}, "on_each_pair's_order": {"agree": 0, "disagree": 0, "too_close_to_tell": 1}}, "all methods": {"on_each_member's_sign": {"agree": 2, "disagree": 0}, "on_each_pair's_order": {"agree": 0, "disagree": 0, "too_close_to_tell": 1}}, "HSE06-D3(BJ) against r²SCAN+rVV10": {"on_each_member's_sign": {"agree": 2, "disagree": 0}, "on_each_pair's_order": {"agree": 0, "disagree": 0, "too_close_to_tell": 1}, "mean_difference": 0.07, "mean_absolute_difference_as_percent_of_the_mean_size": 3.6, "mean_absolute_difference_in_changes_between_members_as_percent_of_their_mean_size": 0.0}, "rev-vdW-DF2 against r²SCAN+rVV10": {"on_each_member's_sign": {"agree": 2, "disagree": 0}, "on_each_pair's_order": {"agree": 0, "disagree": 0, "too_close_to_tell": 1}, "mean_difference": -0.05, "mean_absolute_difference_as_percent_of_the_mean_size": 2.6, "mean_absolute_difference_in_changes_between_members_as_percent_of_their_mean_size": 66.7}, "ωB97M-V against r²SCAN+rVV10": {"on_each_member's_sign": {"agree": 2, "disagree": 0}, "on_each_pair's_order": {"agree": 0, "disagree": 0, "too_close_to_tell": 1}, "mean_difference": 0.425, "mean_absolute_difference_as_percent_of_the_mean_size": 22.0, "mean_absolute_difference_in_changes_between_members_as_percent_of_their_mean_size": 100.0}, "RPBE against r²SCAN+rVV10": {"on_each_member's_sign": {"agree": 2, "disagree": 0}, "on_each_pair's_order": {"agree": 0, "disagree": 0, "too_close_to_tell": 1}, "mean_difference": -0.185, "mean_absolute_difference_as_percent_of_the_mean_size": 9.6, "mean_absolute_difference_in_changes_between_members_as_percent_of_their_mean_size": 300.0}}}, {"quantity": "the largest rise on the whole way from the reactants to the products, any desorption included, in eV", "methods_and_checks": ["Plane-wave PAW DFT on slabs in the DFT code, with no zero-point terms. A learned potential proposed the structures, r²SCAN+rVV10 converged them, and any other method is a single point on those. This sort of step missed our check against measurements. Against 3 measured activation energies of hydrides' and HCl's sticking on Si(001) and Ge(001), with zero-point terms added and the lowest of our mechanisms for each, r²SCAN+rVV10 was off by 0.33 eV on average (98% of their mean size), and too low in each. On the same structures the error was 0.26 eV (77%) in HSE06-D3(BJ), 0.21 eV (62%) in rev-vdW-DF2, 0.19 eV (57%) in RPBE. An apparent activation energy of sticking is only a rough measure of the saddle's energy from the gas. RPBE has no dispersion term, so can put a state that dispersion binds, as it does a large adsorbed molecule, far too high. The methods' agreement is therefore also counted without it."], "members": [{"member": "GaAs", "note": "Its own record lists a doubt. ", "r²SCAN+rVV10": 1.95, "HSE06-D3(BJ)": 2.02, "rev-vdW-DF2": 1.91, "RPBE": 1.95, "ωB97M-V": 2.36}, {"member": "InAs", "note": "Its own record lists a doubt. ", "r²SCAN+rVV10": 1.92, "HSE06-D3(BJ)": 1.99, "rev-vdW-DF2": 1.86, "RPBE": 1.88, "ωB97M-V": 2.36}], "agreement": {"margin": 0.03, "all methods but RPBE": {"on_each_member's_sign": {"agree": 2, "disagree": 0}, "on_each_pair's_order": {"agree": 0, "disagree": 0, "too_close_to_tell": 1}}, "all methods": {"on_each_member's_sign": {"agree": 2, "disagree": 0}, "on_each_pair's_order": {"agree": 0, "disagree": 0, "too_close_to_tell": 1}}, "HSE06-D3(BJ) against r²SCAN+rVV10": {"on_each_member's_sign": {"agree": 2, "disagree": 0}, "on_each_pair's_order": {"agree": 0, "disagree": 0, "too_close_to_tell": 1}, "mean_difference": 0.07, "mean_absolute_difference_as_percent_of_the_mean_size": 3.6, "mean_absolute_difference_in_changes_between_members_as_percent_of_their_mean_size": 0.0}, "rev-vdW-DF2 against r²SCAN+rVV10": {"on_each_member's_sign": {"agree": 2, "disagree": 0}, "on_each_pair's_order": {"agree": 0, "disagree": 0, "too_close_to_tell": 1}, "mean_difference": -0.05, "mean_absolute_difference_as_percent_of_the_mean_size": 2.6, "mean_absolute_difference_in_changes_between_members_as_percent_of_their_mean_size": 66.7}, "ωB97M-V against r²SCAN+rVV10": {"on_each_member's_sign": {"agree": 2, "disagree": 0}, "on_each_pair's_order": {"agree": 0, "disagree": 0, "too_close_to_tell": 1}, "mean_difference": 0.425, "mean_absolute_difference_as_percent_of_the_mean_size": 22.0, "mean_absolute_difference_in_changes_between_members_as_percent_of_their_mean_size": 100.0}, "RPBE against r²SCAN+rVV10": {"on_each_member's_sign": {"agree": 2, "disagree": 0}, "on_each_pair's_order": {"agree": 0, "disagree": 0, "too_close_to_tell": 1}, "mean_difference": -0.02, "mean_absolute_difference_as_percent_of_the_mean_size": 1.0, "mean_absolute_difference_in_changes_between_members_as_percent_of_their_mean_size": 133.3}}}, {"quantity": "the saddle's energy from the gas, in eV", "methods_and_checks": ["Plane-wave PAW DFT on slabs in the DFT code, with no zero-point terms. A learned potential proposed the structures, r²SCAN+rVV10 converged them, and any other method is a single point on those. This sort of step missed our check against measurements. Against 3 measured activation energies of hydrides' and HCl's sticking on Si(001) and Ge(001), with zero-point terms added and the lowest of our mechanisms for each, r²SCAN+rVV10 was off by 0.33 eV on average (98% of their mean size), and too low in each. On the same structures the error was 0.26 eV (77%) in HSE06-D3(BJ), 0.21 eV (62%) in rev-vdW-DF2, 0.19 eV (57%) in RPBE. An apparent activation energy of sticking is only a rough measure of the saddle's energy from the gas. RPBE has no dispersion term, so can put a state that dispersion binds, as it does a large adsorbed molecule, far too high. The methods' agreement is therefore also counted without it."], "members": [{"member": "GaAs", "note": "Its own record lists a doubt. ", "r²SCAN+rVV10": 1.72, "HSE06-D3(BJ)": 1.63, "rev-vdW-DF2": 1.67, "RPBE": 1.95, "ωB97M-V": 2.05}, {"member": "InAs", "note": "Its own record lists a doubt. ", "r²SCAN+rVV10": 1.64, "HSE06-D3(BJ)": 1.56, "rev-vdW-DF2": 1.6, "RPBE": 1.88, "ωB97M-V": 1.99}], "agreement": {"margin": 0.03, "all methods but RPBE": {"on_each_member's_sign": {"agree": 2, "disagree": 0}, "on_each_pair's_order": {"agree": 1, "disagree": 0}}, "all methods": {"on_each_member's_sign": {"agree": 2, "disagree": 0}, "on_each_pair's_order": {"agree": 1, "disagree": 0}}, "HSE06-D3(BJ) against r²SCAN+rVV10": {"on_each_member's_sign": {"agree": 2, "disagree": 0}, "on_each_pair's_order": {"agree": 1, "disagree": 0}, "mean_difference": -0.085, "mean_absolute_difference_as_percent_of_the_mean_size": 5.1, "mean_absolute_difference_in_changes_between_members_as_percent_of_their_mean_size": 12.5}, "rev-vdW-DF2 against r²SCAN+rVV10": {"on_each_member's_sign": {"agree": 2, "disagree": 0}, "on_each_pair's_order": {"agree": 1, "disagree": 0}, "mean_difference": -0.045, "mean_absolute_difference_as_percent_of_the_mean_size": 2.7, "mean_absolute_difference_in_changes_between_members_as_percent_of_their_mean_size": 12.5}, "ωB97M-V against r²SCAN+rVV10": {"on_each_member's_sign": {"agree": 2, "disagree": 0}, "on_each_pair's_order": {"agree": 1, "disagree": 0}, "mean_difference": 0.34, "mean_absolute_difference_as_percent_of_the_mean_size": 20.2, "mean_absolute_difference_in_changes_between_members_as_percent_of_their_mean_size": 25.0}, "RPBE against r²SCAN+rVV10": {"on_each_member's_sign": {"agree": 2, "disagree": 0}, "on_each_pair's_order": {"agree": 1, "disagree": 0}, "mean_difference": 0.235, "mean_absolute_difference_as_percent_of_the_mean_size": 14.0, "mean_absolute_difference_in_changes_between_members_as_percent_of_their_mean_size": 12.5}}}, {"quantity": "the adsorption energy, in eV", "methods_and_checks": ["Plane-wave PAW DFT on slabs in the DFT code, with no zero-point terms. A learned potential proposed the structures, r²SCAN+rVV10 converged them, and any other method is a single point on those. This sort of step missed our check against measurements. Against 3 measured activation energies of hydrides' and HCl's sticking on Si(001) and Ge(001), with zero-point terms added and the lowest of our mechanisms for each, r²SCAN+rVV10 was off by 0.33 eV on average (98% of their mean size), and too low in each. On the same structures the error was 0.26 eV (77%) in HSE06-D3(BJ), 0.21 eV (62%) in rev-vdW-DF2, 0.19 eV (57%) in RPBE. An apparent activation energy of sticking is only a rough measure of the saddle's energy from the gas. RPBE has no dispersion term, so can put a state that dispersion binds, as it does a large adsorbed molecule, far too high. The methods' agreement is therefore also counted without it."], "members": [{"member": "GaAs", "note": "Its own record lists a doubt. ", "r²SCAN+rVV10": -0.24, "HSE06-D3(BJ)": -0.39, "rev-vdW-DF2": -0.24, "RPBE": 0.14, "ωB97M-V": -0.31}, {"member": "InAs", "note": "Its own record lists a doubt. ", "r²SCAN+rVV10": -0.28, "HSE06-D3(BJ)": -0.43, "rev-vdW-DF2": -0.26, "RPBE": 0.19, "ωB97M-V": -0.36}], "agreement": {"margin": 0.03, "all methods but RPBE": {"on_each_member's_sign": {"agree": 2, "disagree": 0}, "on_each_pair's_order": {"agree": 0, "disagree": 0, "too_close_to_tell": 1}}, "all methods": {"on_each_member's_sign": {"agree": 0, "disagree": 2}, "on_each_pair's_order": {"agree": 0, "disagree": 1}}, "HSE06-D3(BJ) against r²SCAN+rVV10": {"on_each_member's_sign": {"agree": 2, "disagree": 0}, "on_each_pair's_order": {"agree": 1, "disagree": 0}, "mean_difference": -0.15, "mean_absolute_difference_as_percent_of_the_mean_size": 57.7, "mean_absolute_difference_in_changes_between_members_as_percent_of_their_mean_size": 0.0}, "rev-vdW-DF2 against r²SCAN+rVV10": {"on_each_member's_sign": {"agree": 2, "disagree": 0}, "on_each_pair's_order": {"agree": 0, "disagree": 0, "too_close_to_tell": 1}, "mean_difference": 0.01, "mean_absolute_difference_as_percent_of_the_mean_size": 3.8, "mean_absolute_difference_in_changes_between_members_as_percent_of_their_mean_size": 50.0}, "ωB97M-V against r²SCAN+rVV10": {"on_each_member's_sign": {"agree": 2, "disagree": 0}, "on_each_pair's_order": {"agree": 1, "disagree": 0}, "mean_difference": -0.075, "mean_absolute_difference_as_percent_of_the_mean_size": 28.8, "mean_absolute_difference_in_changes_between_members_as_percent_of_their_mean_size": 25.0}, "RPBE against r²SCAN+rVV10": {"on_each_member's_sign": {"agree": 0, "disagree": 2}, "on_each_pair's_order": {"agree": 0, "disagree": 1}, "mean_difference": 0.425, "mean_absolute_difference_as_percent_of_the_mean_size": 163.5, "mean_absolute_difference_in_changes_between_members_as_percent_of_their_mean_size": 225.0}}}, {"quantity": "the reaction energy, in eV", "methods_and_checks": ["Plane-wave PAW DFT on slabs in the DFT code, with no zero-point terms. A learned potential proposed the structures, r²SCAN+rVV10 converged them, and any other method is a single point on those. This sort of step missed our check against measurements. Against 3 measured activation energies of hydrides' and HCl's sticking on Si(001) and Ge(001), with zero-point terms added and the lowest of our mechanisms for each, r²SCAN+rVV10 was off by 0.33 eV on average (98% of their mean size), and too low in each. On the same structures the error was 0.26 eV (77%) in HSE06-D3(BJ), 0.21 eV (62%) in rev-vdW-DF2, 0.19 eV (57%) in RPBE. An apparent activation energy of sticking is only a rough measure of the saddle's energy from the gas. RPBE has no dispersion term, so can put a state that dispersion binds, as it does a large adsorbed molecule, far too high. The methods' agreement is therefore also counted without it."], "members": [{"member": "GaAs", "note": "Its own record lists a doubt. ", "r²SCAN+rVV10": -0.18, "HSE06-D3(BJ)": -0.41, "rev-vdW-DF2": -0.08, "RPBE": 0.43, "ωB97M-V": -0.28}, {"member": "InAs", "note": "Its own record lists a doubt. ", "r²SCAN+rVV10": -0.27, "HSE06-D3(BJ)": -0.49, "rev-vdW-DF2": -0.15, "RPBE": 0.34, "ωB97M-V": -0.39}], "agreement": {"margin": 0.03, "all methods but RPBE": {"on_each_member's_sign": {"agree": 2, "disagree": 0}, "on_each_pair's_order": {"agree": 1, "disagree": 0}}, "all methods": {"on_each_member's_sign": {"agree": 0, "disagree": 2}, "on_each_pair's_order": {"agree": 1, "disagree": 0}}, "HSE06-D3(BJ) against r²SCAN+rVV10": {"on_each_member's_sign": {"agree": 2, "disagree": 0}, "on_each_pair's_order": {"agree": 1, "disagree": 0}, "mean_difference": -0.225, "mean_absolute_difference_as_percent_of_the_mean_size": 100.0, "mean_absolute_difference_in_changes_between_members_as_percent_of_their_mean_size": 11.1}, "rev-vdW-DF2 against r²SCAN+rVV10": {"on_each_member's_sign": {"agree": 2, "disagree": 0}, "on_each_pair's_order": {"agree": 1, "disagree": 0}, "mean_difference": 0.11, "mean_absolute_difference_as_percent_of_the_mean_size": 48.9, "mean_absolute_difference_in_changes_between_members_as_percent_of_their_mean_size": 22.2}, "ωB97M-V against r²SCAN+rVV10": {"on_each_member's_sign": {"agree": 2, "disagree": 0}, "on_each_pair's_order": {"agree": 1, "disagree": 0}, "mean_difference": -0.11, "mean_absolute_difference_as_percent_of_the_mean_size": 48.9, "mean_absolute_difference_in_changes_between_members_as_percent_of_their_mean_size": 22.2}, "RPBE against r²SCAN+rVV10": {"on_each_member's_sign": {"agree": 0, "disagree": 2}, "on_each_pair's_order": {"agree": 1, "disagree": 0}, "mean_difference": 0.61, "mean_absolute_difference_as_percent_of_the_mean_size": 271.1, "mean_absolute_difference_in_changes_between_members_as_percent_of_their_mean_size": 0.0}}}]}